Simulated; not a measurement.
{"formula": "La2O2Se", "space_group": "P-3m1", "property": "doping limits", "method": {"name": "r²SCAN supercells of the charged native defects, at one k-point, corrected for their size, and set against HSE06's band edges", "program": "VASP 6.6.1, with our DFT code for the band edges and the permittivity, and pydefect 0.10.1 for the correction", "known_error": "Where two crystals' limits differed by 0.75 eV or more, the one with the lower value had reached the higher measured carrier density in 26 of 26 p-type pairs, mostly against three oxides, and 36 of 47 n-type ones, and in wide gaps the limits can be too hopeful by 0.7 eV or more."}, "notes": ["The limits are from vacancies of La, O and Se; interstitial La, O and Se; the antisites O on La, Se on La, La on O and La on Se. Net charges are in brackets, with any spin. With its electrons paired, each is taken at its usual charges, or, if it has none, at growing charges of both signs, up to one that is too great for it, and beyond 4 only as far as its ions' full charges lead. Unpaired electrons are tried where one of those states has a level for them. A listed state needn't be the defect's stable one anywhere in the gap, and at a high charge may include carriers that the host traps beside it. The supercell has 50 atoms, and its images lie 10.1 Å apart. There, at one mean-value k-point, away from Γ, VASP relaxed 76 defect structures with PBEsol, and then, with r²SCAN, each defect's best at each charge that it held. A relaxation stops, often at its first step in the second functional, once it is predicted to gain under 4 meV more in the first or 8 meV in the second, and that gain is counted. One that runs out of steps may have up to 50 meV left. The size correction (after Kumagai and Oba) uses a static permittivity of 15.7 to 16.2 by axis.", "A limit is the Fermi level at which the first of these native defects costs nothing, and says nothing of whether a dopant dissolves or is shallow.", "The remaining notes are on the crystal's structure and ground state.", "The gap in r²SCAN is typically 20 to 30% too narrow, by our tests."], "caution": "Some of these results are doubtful; see the notes after them.", "structure": {"cell": {"a": 4.093, "c": 7.172}, "sites": [["La", "2d", "1/3", "2/3", 0.2885], ["O", "2d", "1/3", "2/3", 0.6236], ["Se", "1a", 0, 0, 0]], "relaxed_in": "r²SCAN", "starting_structure": "a measured one from the Crystallography Open Database"}, "values": {"host_band_gap_eV": 3.38, "p_type_limit_above_valence_band_eV": 0.0, "n_type_limit_below_conduction_band_eV": -0.36, "growth_for_these_limits": "the best for each doping"}, "ground_state": {"method": "r²SCAN", "program": "our DFT code", "energy_above_hull_meV_per_atom": 0, "magnetic_order": "none"}, "notes_on_the_results": {"notes": ["Aligned by the mean electrostatic potential, HSE06's valence-band top lies 0.31 eV below r²SCAN's, and its conduction-band bottom 0.30 eV above r²SCAN's, whose gap is 2.77 eV with the supercell's settings. The chemical potentials are bounded by the crystal's competing phases, calculated in our DFT code with r²SCAN at 0 K, and by O₂ at 1000 K and 1 bar, with free energies from CODATA and the NIST-JANAF tables. Any lower form of its own formula is ignored.", "p-type limit: 0.00 eV, counted from the valence-band top into the gap. With the Fermi level there, the Se vacancy (2+) costs nothing. The mean of this limit and that from DD-RSH-CAM's edge is too near zero to tell whether p-type doping is hindered. This is in the growth that favours p-type doping most, with chemical potentials, counted from the elements at 0 K, of −6.37 eV for La, −1.89 eV for O and −0.46 eV for Se, in equilibrium with solid La₂O₃ from the Materials Project and solid La₄O₄Se₃ from the Materials Project.", "In that growth, with the Fermi level at the valence-band top, the formation energies, in the order in which the donors would pin it, are −0.01 eV for the Se vacancy (2+), 0.44 eV for the O vacancy (2+), 4.30 eV for La on Se (5+), 5.90 eV for La on O (5+), 3.97 eV for interstitial La (3+), 5.81 eV for La on Se (4+, spin 1/2), 1.77 eV for the Se vacancy (+, spin 1/2), 7.48 eV for La on O (4+, spin 1/2), 2.06 eV for the O vacancy (+, spin 1/2), 6.50 eV for O on La (3+), 7.64 eV for La on Se (3+, spin 1), 2.74 eV for Se on La (+), 5.90 eV for interstitial La (2+, spin 1/2), 9.54 eV for La on O (3+), 7.08 eV for O on La (2+, spin 1/2), 9.63 eV for La on Se (2+, spin 3/2), 5.05 eV for O on La (+), 10.99 eV for La on O (2+, spin 1/2), 12.16 eV for La on Se (+, spin 1) and 12.86 eV for La on O (+, spin 1). Where a defect costs more at a greater charge, by these energies it never takes that charge with the Fermi level in the gap. Around the Se vacancy (2+), its 6 nearest La (at first 3.14 Å away) move about 0.15 Å outwards, and its 6 nearest O (at first 3.59 Å away) move about 0.05 Å inwards.", "n-type limit: −0.36 eV, counted from the conduction-band bottom into the gap, and so inside the band. Only with the Fermi level there would the Se vacancy (−, spin 1/2) and interstitial O (2−) cost nothing. In a gap this wide, the error in that edge leaves it open whether n-type doping is hindered. This is in the growth that favours n-type doping most, with chemical potentials, counted from the elements at 0 K, of −0.05 eV for La, −6.21 eV for O and −4.46 eV for Se, in equilibrium with solid LaSe from the Materials Project.", "In that growth, with the Fermi level at the conduction-band bottom, the formation energies, in the order in which the acceptors would pin it, are 0.36 eV for the Se vacancy (−, spin 1/2), 0.72 eV for interstitial O (2−), 4.35 eV for O on La (5−), 2.69 eV for the La vacancy (3−), 6.07 eV for Se on La (5−), 4.83 eV for La on Se (3−), 6.99 eV for Se on La (4−, spin 1/2), 7.04 eV for O on La (4−, spin 1/2), 3.72 eV for interstitial Se (2−), 3.92 eV for La on Se (2−, spin 1/2), 7.61 eV for Se on La (3−), 5.61 eV for the La vacancy (2−, spin 1/2), 8.97 eV for O on La (3−), 3.65 eV for La on O (−), 4.29 eV for La on Se (−), 9.93 eV for Se on La (2−, spin 1/2), 11.58 eV for O on La (2−, spin 1/2), 6.00 eV for interstitial Se (−, spin 1/2), 11.17 eV for Se on La (−) and 15.66 eV for O on La (−). Where a defect costs more at a greater charge, by these energies it never takes that charge with the Fermi level in the gap. Around the Se vacancy (−, spin 1/2), its 6 nearest La (at first 3.14 Å away) move by under 0.05 Å on average, and its 6 nearest O (at first 3.59 Å away) move by under 0.05 Å on average.", "HSE06 often falls short in a gap this wide. DD-RSH-CAM, a hybrid whose exact exchange follows the crystal's screening in r²SCAN, puts the band edges 3.9 eV apart, by our DFT code and without spin–orbit coupling. In oxides that is often 0.5 eV or more too wide. With its edges in place of HSE06's, the same defects would give a p-type limit of 0.25 eV and an n-type limit of −0.06 eV. In our tests on four oxides and nitrides, published n-type limits lay within about 0.2 eV of DD-RSH-CAM's, and three p-type ones between the two hybrids'.", "Se on La (3+) and Se on La (2+) are left out, since each doesn't hold that charge here, and takes electrons from the valence band or from distant atoms. The Se vacancy (2−), La on O (3−) and La on O (2−) are left out, since each doesn't hold that charge here, and gives electrons to the conduction band or to distant atoms. Whether a defect holds a charge was tested only in PBEsol or r²SCAN, so a state that is left out might be held with the Fermi level between r²SCAN's band edge and HSE06's. Both limits lie beyond r²SCAN's own band edges, so such a state could pin the Fermi level sooner. A hole or an electron in a wide orbital that is made of a band's own states is taken to move with that band's edge from r²SCAN to HSE06. The formation energies above include that change, which is 0.31 eV for the La vacancy (2−, spin 1/2), 0.31 eV for O on La (4−, spin 1/2) and 0.61 eV for La on Se (3−)."]}, "run_times": {"this_property": ["Our DFT code, r²SCAN single point (5 atoms, 144 k-points): 4 s on 4 vCPUs (Intel Xeon 6975P-C).", "Our DFT code, HSE06 single point (5 atoms, 144 k-points): 18 s on 16 vCPUs (AMD EPYC).", "Our DFT code, r²SCAN single point with band energies (5 atoms, 196 k-points, bands at 4 k-points): 6 s on 4 vCPUs (Intel Xeon Platinum 8375C).", "Our DFT code, r²SCAN DFPT Γ-point phonons, permittivity and Born charges with their ground state (5 atoms, 196 k-points, further k-points of its own for the field's response): 12 s on 16 vCPUs (AMD EPYC).", "pydefect, finite-size charge corrections, 122 runs: 2 to 3 s each on 4 vCPUs, summing to 4.2 min.", "Our DFT code, r²SCAN DFPT permittivity and Born charges with their ground state (5 atoms, 196 k-points, further k-points of its own for the field's response): 9 s on 4 vCPUs (Intel Xeon 6975P-C).", "Our DFT code, RPA@r²SCAN dielectric matrix at one q-point with its ground state (5 atoms, 9 k-points, 934 empty bands, 150 eV screening cutoff): 7 s on 16 vCPUs (AMD EPYC).", "Our DFT code, DD-RSH-CAM single point (5 atoms, 144 k-points): 15 s on 16 vCPUs (AMD EPYC).", "Its runs, timed or not, include those on the perfect crystal, and any on an element, but not those behind its hull of competing phases."]}}